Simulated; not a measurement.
{"formula": "Pd2AgS", "space_group": "P2_1/c", "property": "Bader charges", "method": {"name": "r²SCAN, with Bader's analysis of the density", "program": "our DFT code", "known_error": "In our tests on over 100 crystals, our DFT code's and VASP's mean charges of an element differed by 0.01 e in the median, and by about 0.3 e at most, in perchlorates, where our DFT code's match a calculation with all the electrons."}, "notes": ["Sites are numbered by element in the order of the structure's list, and are given only where an element's atoms differ by 0.05 e or more.", "A Bader charge is not an oxidation state: in a salt it's usually smaller, and in an alloy it also counts how the atoms share the space.", "Our own script averages the atoms' charges, and gives any maximum of the density on a bond between two like atoms of a non-metal or metalloid to those atoms.", "Electrons between the atoms, as in an electride, count as an atom's unless the density has a maximum there."], "structure": {"cell": {"a": 8.974, "b": 4.926, "c": 6.007, "beta": 98.01}, "sites": [["Pd", "4e", 0.1353, 0.247, 0.4234], ["Pd", "4e", 0.3217, 0.7509, 0.4636], ["Ag", "4e", 0.4123, 0.2309, 0.7313], ["S", "4e", 0.1297, 0.6101, 0.6746]], "relaxed_in": "r²SCAN", "starting_structure": "a calculated one from the Alexandria database"}, "values": {"mean_charges_e": {"Pd": 0.13, "Ag": 0.1, "S": -0.36}, "charges_of_unlike_sites_e": {"Pd1": 0.2, "Pd2": 0.06}, "mean_basin_volumes_Å3": {"Pd": 16.5, "Ag": 17.0, "S": 15.8}}, "ground_state": {"method": "r²SCAN", "program": "our DFT code", "energy_above_hull_meV_per_atom": 82, "magnetic_order": "none"}, "run_times": {"this_property": ["Our DFT code, r²SCAN single point with Bader charges (16 atoms, 336 k-points): 32 s on 16 vCPUs (Intel Xeon)."]}}